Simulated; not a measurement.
{"formula": "SrMnIrP2", "space_group": "I-4m2", "property": "magnetocrystalline anisotropy and orbital moments", "method": {"name": "r²SCAN with spin–orbit coupling, in the projected form, by second variation, summed by tetrahedra", "program": "dft", "known_error": "On 20 ferromagnetic metals in our tests, given their measured structures and orders, it had the measured easy direction for 16 and the anisotropy constant within a factor of two for 10, but another order can reverse its sign. r²SCAN has no unique form for spins that can tilt. On 60 random magnets with small cells, in the DFT code but with smearing, older PAW data and coarser k-meshes, the spin–orbit part in its multicollinear form, which we trust less, differed from the projected form's by a median of 21%, and had the other sign for 6. In the projected form, second variation came within 10% of self-consistent runs for 56 of the 58 of those that had both."}, "notes": ["In the calculated order, spins are opposed in all of the Mn–Mn pairs at 3.95 Å and in none at 5.59 Å. The real crystal's pattern can be another.", "With so heavy an element, second variation can be a third off a self-consistent result.", "The anisotropy is for 0 K, and includes the dipolar energy. We haven't tested the orbital moments against measurements.", "The remaining notes are on the crystal's structure and ground state.", "r²SCAN can give a metal moments that are too large, or that the real one lacks, and can choose the wrong order."], "values": {"anisotropy_constant_MJ_per_m3": -9.31, "anisotropy_energy_meV_per_magnetic_atom": -5.4, "easy_plane_at_right_angles_to": "c", "direction_is_clear_of_the_k_point_error": true, "orbital_moments_μB": {"spins along c": {"Mn": -0.011}, "spins along [1 −1 0]": {"Mn": 0.051}}}, "structure": {"cell": {"a": 3.953, "c": 11.882}, "sites": [["Sr", "2a", 0, 0, 0], ["Mn", "2c", 0, 0.5, 0.25], ["Ir", "2d", 0, 0.5, 0.75], ["P", "4e", 0, 0, 0.3571]], "relaxed_in": "r²SCAN", "starting_structure": "a calculated one from the Alexandria database"}, "ground_state": {"method": "r²SCAN", "program": "dft", "energy_above_hull_meV_per_atom": 98, "magnetic_order": "antiferromagnetic"}, "notes_on_the_results": {"notes": ["Spin–orbit coupling is added to the collinear state by second variation. In r²SCAN the spin moments within atomic spheres are Mn ±3.01 μB.", "The spins lie in the plane at right angles to c. Along c they cost 5.39 meV per magnetic atom more, so K = −9.31 MJ/m³, to within about 0.25 from the k-points and how they are summed. Within the plane, [1 −1 0] is easier than [110] by 0.64 meV per magnetic atom. The order has less symmetry than the crystal, and this is for the domain whose spins are reversed by the shortest step along [1 −1 1] and kept by that along [111].", "In meV per magnetic atom, the energy along [1 −1 0] less that along c is made of −5.12 from spin–orbit coupling in second variation with smearing, −0.29 from removing the smearing and +0.02 from the dipolar fields between the atoms (without a sample's shape). Half the change in each element's spin–orbit energy is Sr −0.02, Mn +0.80, Ir −5.07, P +0.11. That splits what two elements cause together equally between them, and would add up to the first part if second order were exact.", "Orbital moments are means over a site's atoms, projected on orthogonalised (Löwdin) atomic orbitals, in second variation, and positive where parallel to the atom's spin.", "The dipolar part is summed over the spin density of the run without spin–orbit coupling. It leaves out each atom's field on itself, taking an atom to be all the points that lie nearest to it.", "In its projected form, r²SCAN sees the spin density only along the direction that is being tested, so a tilt of the spins away from that direction has no exchange field.", "The finest k-mesh has 2,048 points. The directions' energies are summed on it by tetrahedra, which have no smearing but converge more slowly with the k-mesh. The density, the spin and orbital moments and the elements' shares have a Gaussian smearing of 0.1 eV. The PAW data and the cutoff, of 627 eV, are the defaults of the DFT code."]}, "run_times": {"this_property": ["r²SCAN single point (10 atoms, 256 k-points, spin-polarised): 49 s on 4 vCPUs (Intel Xeon).", "NumPy and SciPy, dipolar sum over the spin density: 6 s on 4 vCPUs (Intel Xeon).", "r²SCAN single point with force-theorem magnetic anisotropy, continued from the converged state, 2 runs (10 atoms, 256 k-points, spin-polarised): 3.7 min and 13 min (2,048-point k-mesh for the non-self-consistent bands) on 4 vCPUs (Intel Xeon).", "Together these used 69 vCPU-minutes."]}}